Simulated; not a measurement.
{"material": "amorphous SiO₂/largely crystalline HfO₂ with an oxide layer of 50% Ba and 50% Nd", "family": "dipole layers between amorphous silica and largely crystalline hafnia", "design": {"dopant": "Ba", "codopant": "Nd", "share": 50}, "added_cations_1e14_per_cm2": {"Ba": 3.63, "Nd": 3.63}, "method": "Learned potentials made this structure. NEP89 quenched the two films, and PET-MAD relaxed them, and then, with every mass set to 25 u, melted the middle of the stack at 5000 K, held it at 3200 K for 4.5 ps, cooled it to 1400 K in 9 ps and then to 100 K, and relaxed it. r²SCAN in our DFT code at 500 eV (PAW, Γ point, dipole correction) then relaxed it for up to 12 steps, towards 0.12 eV/Å. Atoms tagged 0 stayed where the potentials put them, and those tagged 2 moved as one body. The undoped stacks' and crystalline oxides' values were calculated beforehand in our DFT code, with the same PAW files. A threshold shift is the vacuum step of a blank, which is the same stack with a layer of HfO₂, less this stack's. The learned potential is poor for open 4f shells, so it melted La in place of Nd, and only the DFT relaxation tells the two apart. There Nd is trivalent, with its 4f electrons held in the core, so their levels are left out of the gap.", "check_against_measurements": "This method missed its check: for six elements, differences between mean shifts were 0.32 V off, where 0.25 was allowed and predicting no change gives 0.44. That supports a large change's direction, and not its size. The other quantities are unchecked. No measured shift was compared for Ba. No measured shift was compared for Nd.", "limits": "There is no silicon channel, gate metal or fixed charge, and the layer was put at the interface by hand. The potentials have no explicit long-range electrostatics. PET-MAD's energies favour large dipoles more than r²SCAN's do, so it probably exaggerates differences between layers. The slab's free faces can set its gap. The melt's height is fixed by an assumed volume for each oxide, which the added thickness mostly repeats.", "note": "This is one small glass. Its step scatters from glass to glass by 0.6 to 1.2 V, depending on the layer, so only the mean of many is a prediction. A state's shares are as our DFT code divides it among the atoms, and another division would give other shares.", "caution": "Some of these results are doubtful; see the notes after them.", "zero_of_the_shifts": "The blank only adds HfO₂ to HfO₂, which should shift nothing, yet its vacuum step lies 0.26 ± 0.05 V from that of the stack with no layer, for an unknown cause. So the zero of these shifts is unsure by about that much, and those from the blank were mostly more negative than the measured ones.", "threshold_shift_of_all_cells_V": {"mean": -1.04, "standard_error": 0.076, "cells": 128, "mean_from_the_stack_with_no_layer": -0.775}, "r2SCAN": {"vacuum_step_hafnia_less_silica_eV": 0.603, "slab_gap_eV": 3.387, "highest_filled_state_shares": {"O": 0.95, "Si": 0.0, "Hf": 0.04, "Nd": 0.0, "Ba": 0.0}, "lowest_empty_state_shares": {"O": 0.63, "Si": 0.17, "Hf": 0.0, "Nd": 0.18, "Ba": 0.01}, "threshold_shift_V": -2.191, "largest_force_left_eV_per_angstrom": 1.001, "dopants": {"Ba": {"effective_coordination_number": 5.9, "oxygen_bond_angstrom": 2.755, "share_of_its_oxygens_on_Si": 0.48, "share_of_its_oxygens_on_Hf": 0.57}, "Nd": {"effective_coordination_number": 4.75, "oxygen_bond_angstrom": 2.328, "share_of_its_oxygens_on_Si": 0.68, "share_of_its_oxygens_on_Hf": 0.37}}, "Si_O_Si_bridges": 41, "oxygens_on_one_Si": 14, "O_O_bonds": 0}, "structure_from_the_learned_potentials": {"cell_angstrom": [10.5, 10.5, 30.0], "elements": "O Si O O Si O O O O O O O Si Si O O Si Si O O Si O O O O O O Si Si O Si Si O Si Si Si O Si O O O Si Si O O O O O Si Si O O Si Si O O O O O O Si O O O O Si O O O O Si O O O O Hf O O Hf O O O O O O O Hf O O O O O O Hf O O O O Hf O O O Hf Hf O O Hf Hf O O O O O O O O Hf O Hf O Hf Hf O Hf O Hf O Hf O Hf Hf O Hf O O Hf O Hf Hf O O Hf O Hf O Nd Nd O O O Ba Nd O Ba Ba Ba O O O Nd O O", "tags": "111010100010011100000100100111111011000101011111000100100001010010110010122222112211112221212122112212111122211111121222122221212111212122211211111111111111111111", "positions_angstrom": [[10.154, 4.148, 12.912], [1.938, 8.966, 11.962], [0.444, 8.497, 12.352], [10.174, 3.996, 5.476], [3.509, 0.759, 11.018], [6.128, 1.006, 5.953], [5.977, 1.698, 10.614], [4.032, 7.667, 8.577], [0.287, 7.834, 7.791], [8.171, 8.088, 8.141], [2.024, 0.004, 11.36], [9.475, 1.37, 5.867], [5.433, 10.312, 6.848], [2.714, 3.373, 9.419], [9.818, 8.733, 10.115], [8.262, 8.346, 12.232], [9.619, 8.668, 8.541], [2.504, 10.096, 7.109], [2.319, 4.42, 5.854], [2.261, 8.677, 6.307], [0.765, 8.012, 6.247], [6.868, 7.052, 10.198], [1.303, 0.606, 6.736], [10.314, 9.224, 5.636], [3.885, 1.301, 12.5], [5.412, 8.695, 6.53], [7.575, 3.194, 5.777], [3.115, 7.651, 14.5], [7.402, 7.025, 11.762], [1.284, 2.807, 9.005], [9.074, 9.7, 16.919], [6.566, 2.545, 11.868], [9.881, 4.137, 10.191], [4.936, 7.294, 7.273], [4.758, 2.343, 13.405], [9.192, 4.366, 11.708], [6.409, 2.52, 8.08], [6.594, 1.3, 9.141], [6.242, 6.45, 7.72], [2.862, 4.373, 10.683], [8.523, 5.543, 8.699], [9.578, 9.149, 11.694], [10.264, 0.127, 6.52], [8.131, 1.128, 9.485], [2.834, 8.739, 13.261], [9.023, 2.223, 18.781], [6.314, 5.802, 19.114], [7.696, 6.206, 15.329], [9.132, 2.937, 6.184], [0.816, 5.0, 6.108], [6.099, 10.469, 8.331], [3.45, 1.917, 9.906], [6.217, 2.586, 6.455], [9.75, 4.507, 8.573], [6.112, 6.927, 12.682], [9.269, 3.171, 7.788], [0.504, 5.069, 7.706], [4.152, 6.164, 6.396], [0.719, 6.55, 5.543], [4.335, 9.91, 10.465], [3.755, 4.588, 6.627], [1.882, 7.544, 15.523], [2.544, 9.824, 8.701], [3.454, 4.271, 8.19], [7.985, 3.209, 11.62], [7.463, 6.754, 8.713], [5.293, 3.577, 12.3], [9.559, 0.201, 11.901], [3.888, 0.28, 6.707], [4.923, 3.544, 6.128], [3.453, 8.826, 9.589], [9.679, 10.195, 7.983], [9.203, 7.641, 20.801], [2.854, 2.39, 22.504], [0.128, 2.382, 22.699], [4.258, 7.631, 22.995], [2.886, 0.633, 24.455], [8.138, 0.634, 24.456], [2.73, 5.896, 20.409], [1.427, 4.361, 20.178], [0.122, 5.878, 22.704], [8.132, 4.132, 24.47], [1.224, 9.571, 18.695], [8.824, 5.877, 18.721], [3.844, 5.829, 18.743], [6.711, 7.672, 20.587], [9.505, 4.128, 22.995], [2.882, 4.13, 24.465], [0.448, 0.627, 24.514], [9.61, 8.245, 16.473], [2.846, 5.876, 22.507], [6.347, 1.737, 13.306], [8.095, 5.876, 22.509], [7.836, 5.881, 20.483], [8.105, 2.392, 22.509], [0.129, 9.376, 22.696], [5.842, 4.238, 17.14], [1.581, 7.536, 20.301], [1.596, 2.381, 24.087], [8.135, 7.629, 24.46], [6.169, 7.359, 17.192], [5.694, 7.636, 24.524], [5.333, 7.692, 19.058], [2.428, 2.537, 20.29], [1.478, 0.727, 20.546], [6.382, 2.207, 18.836], [4.258, 4.132, 22.994], [6.847, 2.384, 24.092], [5.375, 9.381, 22.703], [3.958, 4.116, 20.843], [9.276, 0.581, 20.811], [9.237, 4.125, 20.687], [8.892, 4.162, 16.923], [1.056, 2.405, 18.63], [7.7, 10.077, 16.169], [0.444, 7.63, 24.519], [5.227, 0.598, 19.388], [5.698, 0.632, 24.517], [9.51, 7.627, 22.992], [5.691, 4.132, 24.523], [7.865, 9.359, 20.396], [4.264, 0.634, 22.991], [2.883, 7.629, 24.462], [6.842, 5.882, 24.095], [5.379, 2.385, 22.702], [7.846, 2.328, 20.411], [5.372, 5.884, 22.708], [2.55, 9.391, 20.323], [2.853, 9.38, 22.506], [5.279, 3.991, 19.184], [7.334, 5.586, 17.172], [6.367, 9.487, 18.921], [1.595, 9.377, 24.087], [3.971, 0.56, 20.897], [8.105, 9.38, 22.507], [10.189, 4.035, 18.635], [0.441, 4.128, 24.521], [9.515, 0.629, 22.989], [6.845, 9.381, 24.089], [4.045, 7.668, 20.803], [0.828, 5.327, 17.592], [1.591, 5.876, 24.091], [8.982, 9.583, 18.626], [10.476, 0.707, 19.075], [10.18, 0.408, 16.88], [4.158, 5.763, 11.768], [0.064, 7.457, 18.548], [6.714, 0.611, 20.793], [6.693, 4.0, 20.657], [2.618, 8.008, 10.755], [2.293, 10.026, 16.444], [10.177, 1.5, 10.08], [3.885, 9.465, 18.757], [3.287, 4.83, 16.347], [10.211, 5.829, 14.968], [7.486, 2.175, 16.268], [8.448, 5.802, 11.794], [4.351, 8.365, 15.246], [3.861, 2.35, 18.872], [6.633, 8.186, 15.075], [3.388, 6.172, 13.856], [4.174, 2.766, 14.781]]}, "structure_after_r2SCAN": {"cell_angstrom": [10.5, 10.5, 30.0], "elements": "O Si O O Si O O O O O O O Si Si O O Si Si O O Si O O O O O O Si Si O Si Si O Si Si Si O Si O O O Si Si O O O O O Si Si O O Si Si O O O O O O Si O O O O Si O O O O Si O O O O Hf O O Hf O O O O O O O Hf O O O O O O Hf O O O O Hf O O O Hf Hf O O Hf Hf O O O O O O O O Hf O Hf O Hf Hf O Hf O Hf O Hf O Hf Hf O Hf O O Hf O Hf Hf O O Hf O Hf O Nd Nd O O O Ba Nd O Ba Ba Ba O O O Nd O O", "tags": "111010100010011100000100100111111011000101011111000100100001010010110010122222112211112221212122112212111122211111121222122221212111212122211211111111111111111111", "positions_angstrom": [[10.09, 3.702, 12.717], [1.93, 8.986, 12.002], [0.441, 8.444, 12.313], [10.174, 3.996, 5.476], [3.488, 0.74, 10.977], [6.128, 1.006, 5.953], [5.905, 1.721, 10.56], [4.032, 7.667, 8.577], [0.287, 7.834, 7.791], [8.171, 8.088, 8.141], [1.996, -0.005, 11.309], [9.475, 1.37, 5.867], [5.433, 10.312, 6.848], [2.691, 3.376, 9.42], [9.831, 8.684, 10.105], [8.258, 8.298, 12.184], [9.619, 8.668, 8.541], [2.504, 10.096, 7.109], [2.319, 4.42, 5.854], [2.261, 8.677, 6.307], [0.765, 8.012, 6.247], [6.903, 6.96, 10.214], [1.303, 0.606, 6.736], [10.314, 9.224, 5.636], [3.916, 1.199, 12.458], [5.412, 8.695, 6.53], [7.575, 3.194, 5.777], [3.445, 7.767, 14.401], [7.53, 6.889, 11.746], [1.266, 2.799, 8.997], [9.737, 9.462, 16.333], [6.46, 2.624, 11.783], [9.873, 4.068, 10.14], [4.936, 7.294, 7.273], [4.77, 2.247, 13.358], [9.158, 4.297, 11.625], [6.409, 2.52, 8.08], [6.594, 1.3, 9.141], [6.242, 6.45, 7.72], [2.819, 4.404, 10.649], [8.523, 5.543, 8.699], [9.586, 9.116, 11.675], [10.264, 0.127, 6.52], [8.124, 1.157, 9.527], [2.71, 8.916, 13.378], [9.785, 2.026, 18.189], [7.131, 5.548, 18.532], [8.36, 6.086, 14.785], [9.132, 2.937, 6.184], [0.816, 5.0, 6.108], [6.099, 10.469, 8.331], [3.42, 1.92, 9.896], [6.217, 2.586, 6.455], [9.75, 4.507, 8.573], [6.263, 6.644, 12.645], [9.269, 3.171, 7.788], [0.504, 5.069, 7.706], [4.152, 6.164, 6.396], [0.719, 6.55, 5.543], [4.342, 9.911, 10.43], [3.755, 4.588, 6.627], [2.597, 7.517, 15.757], [2.544, 9.824, 8.701], [3.454, 4.271, 8.19], [7.732, 3.485, 11.432], [7.463, 6.754, 8.713], [5.148, 3.56, 12.288], [9.564, 0.169, 11.868], [3.888, 0.28, 6.707], [4.923, 3.544, 6.128], [3.444, 8.821, 9.599], [9.679, 10.195, 7.983], [9.952, 7.402, 20.22], [3.592, 2.123, 21.905], [0.866, 2.115, 22.1], [4.996, 7.364, 22.395], [3.624, 0.366, 23.856], [8.876, 0.367, 23.856], [3.431, 5.616, 19.841], [2.175, 4.063, 19.565], [0.86, 5.611, 22.104], [8.87, 3.866, 23.871], [1.964, 9.393, 18.102], [9.655, 5.738, 18.098], [4.641, 5.557, 18.244], [7.446, 7.396, 20.052], [10.243, 3.862, 22.395], [3.62, 3.863, 23.866], [1.185, 0.36, 23.915], [10.192, 8.009, 15.811], [3.583, 5.609, 21.908], [6.39, 1.776, 13.188], [8.833, 5.609, 21.91], [8.666, 5.663, 19.859], [8.843, 2.125, 21.91], [0.866, 9.11, 22.096], [6.623, 3.977, 16.551], [2.322, 7.254, 19.574], [2.334, 2.114, 23.488], [8.873, 7.362, 23.861], [6.61, 7.002, 16.616], [6.431, 7.369, 23.925], [6.04, 7.408, 18.554], [3.208, 2.238, 19.692], [2.193, 0.478, 19.98], [7.144, 1.924, 18.244], [4.996, 3.866, 22.395], [7.585, 2.117, 23.492], [6.112, 9.114, 22.103], [4.703, 3.822, 20.243], [10.002, 0.32, 20.212], [10.003, 3.897, 20.079], [9.655, 4.005, 16.322], [1.822, 2.11, 18.001], [8.319, 9.846, 15.65], [1.181, 7.363, 23.92], [5.997, 0.312, 18.815], [6.436, 0.366, 23.918], [10.248, 7.36, 22.392], [6.429, 3.866, 23.924], [8.618, 9.06, 19.808], [5.002, 0.368, 22.391], [3.621, 7.362, 23.862], [7.58, 5.615, 23.495], [6.117, 2.118, 22.102], [8.58, 2.063, 19.813], [6.109, 5.617, 22.109], [3.267, 9.136, 19.722], [3.59, 9.113, 21.907], [6.059, 3.72, 18.604], [8.059, 5.36, 16.597], [7.126, 9.172, 18.342], [2.332, 9.11, 23.487], [4.695, 0.322, 20.297], [8.842, 9.113, 21.908], [10.966, 3.818, 18.094], [1.178, 3.861, 23.921], [10.253, 0.362, 22.39], [7.583, 9.114, 23.489], [4.75, 7.397, 20.232], [1.624, 5.089, 17.022], [2.329, 5.61, 23.492], [9.743, 9.293, 18.028], [11.187, 0.46, 18.516], [10.818, 0.188, 16.267], [4.26, 5.742, 11.665], [0.962, 7.277, 17.709], [7.46, 0.333, 20.21], [7.457, 3.73, 20.058], [2.67, 8.015, 10.817], [3.072, 10.486, 16.067], [10.198, 1.504, 10.121], [4.633, 9.217, 18.208], [3.997, 4.839, 15.934], [10.838, 5.597, 14.521], [8.373, 1.956, 15.702], [8.735, 5.833, 11.732], [4.872, 8.47, 14.66], [4.618, 2.045, 18.259], [7.131, 8.031, 14.759], [3.419, 6.342, 13.568], [4.169, 2.518, 14.752]]}, "notes_on_the_results": {"known_limit": "Where our DFT code holds a lanthanide's 4f shell in the core, it uses pslibrary's PAW files with an added f projector. That projector was set by agreement with VASP, so a repeat in VASP isn't wholly independent. "}, "run_times": ["melt and quench of 2 cells with the learned potential PET-MAD, 64 runs (162 atoms): 2,136 to 4,537 s each on 4 vCPUs (AMD EPYC, Intel Xeon).", "r²SCAN relaxation in our DFT code, 128 runs (162 atoms): 134 to 1,223 s each on 16 vCPUs (AMD EPYC, Intel Xeon).", "HSE06 single point in our DFT code, 4 runs (162 atoms): 414 to 756 s each on 16 vCPUs (AMD EPYC, Intel Xeon)."]}